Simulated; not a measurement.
{"formula": "Ca3PdAg2", "space_group": "P4/mmm", "property": "Bader charges", "method": {"name": "r²SCAN, with Bader's analysis of the density", "program": "our DFT code", "known_error": "In our tests on over 100 crystals, our DFT code's and VASP's mean charges of an element differed by 0.01 e in the median, and by about 0.3 e at most, in perchlorates, where our DFT code's match a calculation with all the electrons."}, "notes": ["A Bader charge is not an oxidation state: in a salt it's usually smaller, and in an alloy it also counts how the atoms share the space.", "Our own script averages the atoms' charges, and gives any maximum of the density on a bond between two like atoms of a non-metal or metalloid to those atoms.", "Electrons between the atoms, as in an electride, count as an atom's unless the density has a maximum there."], "values": {"mean_charges_e": {"Ca": 1.34, "Pd": -1.5, "Ag": -1.25}, "mean_basin_volumes_Å3": {"Ca": 14.6, "Pd": 32.0, "Ag": 33.6}}, "structure": {"cell": {"a": 3.631, "c": 10.836}, "sites": [["Ca", "1a", 0, 0, 0], ["Ca", "2g", 0, 0, 0.3452], ["Pd", "1d", 0.5, 0.5, 0.5], ["Ag", "2h", 0.5, 0.5, 0.1735]], "relaxed_in": "r²SCAN", "starting_structure": "a calculated one from the Alexandria database"}, "ground_state": {"method": "r²SCAN", "program": "our DFT code", "energy_above_hull_meV_per_atom": 27, "magnetic_order": "none"}, "run_times": {"this_property": ["Our DFT code, r²SCAN single point with Bader charges (6 atoms, 588 k-points): 14 s on 4 vCPUs (AMD EPYC)."]}}